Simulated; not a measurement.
{"material": "LaScO₃/PbHf₀.₇₅Ti₀.₂₅O₃ on KNbO₃(001)", "family": "junctions of perovskite oxides", "design": {"substrate": "KNbO3", "face": "001", "first": "LaScO3", "second": "PbHf0.75Ti0.25O3"}, "junction": "LaScO₃/PbHf₀.₇₅Ti₀.₂₅O₃ on KNbO₃(001)", "structure": "perovskite", "substrate": "KNbO₃", "face": "(001)", "method": {"program": "dft", "version": "0.2.0 for most permittivities and relaxations of superlattices", "settings": "PAW at 520 eV. Each layer is relaxed in r²SCAN as a strained bulk crystal. Its band edges are those of a dielectric-dependent hybrid, which is PBE0 with its share of exact exchange set once to the inverse of the layer's electronic permittivity in r²SCAN. r²SCAN adds the shifts from a finer k-mesh and from spin–orbit coupling. The potentials at the atoms of an r²SCAN superlattice line up the two layers, whose middles are held while the interfaces relax, and the barriers are the mean of its two interfaces'."}, "check_against_measurements": {"summary": "The barrier for holes was compared with five measured junctions (Schafranek et al., 2011; Treske et al., 2015; Baniecki et al., 2017; Kim et al., 2019; Hoffmann et al., 2026), which are too few for a verdict. Two of the five are photoemission values that their authors think 0.3 and 0.4 eV too small, and two more junctions were left out since laboratories disagree. Its mean error was 0.58 eV in a value, more than the measured values' mean size of 0.34 eV, and 0.43 eV in a change between two junctions, which beats predicting no change (0.73 eV) only through one of the five. Two barriers calculated as 1.1 eV were measured as 0.16 and 0.30 eV, and one calculated as −0.54 eV as 0.15 eV. HSE06, which hadn't been chosen beforehand, did better on the same five, with 0.37 eV in a value and 0.16 eV in a change. The barrier for electrons did worse than predicting no change, with a mean error of 1.2 eV on six junctions, whose values were derived from valence offsets and gaps, or from tunnelling fits that their authors call underestimates (Kim et al., 2017 and 2019; Cho et al., 2021). Alloys and the gaps are unchecked.", "properties": {"barrier for holes": {"bar": "missed, with too few cases, an error in a change of 0.43 eV, against a bar of 0.35 and 0.73 for predicting no change, and an error in a value of 0.58 eV, against a bar of 0.17", "least_change_taken_as_resolved": "0.75 eV"}}, "failed": {"barrier for electrons": "an error in a change of 0.83 eV, against a bar of 0.13 and 0.27 for predicting no change"}}, "warnings": "An alloy is one small ordered cell, the interfaces are undoped, and the atoms don't vibrate. Whether a layer could be grown, or would relax its strain, separate or take another structure, is untested. Each bulk layer keeps a centre of inversion, so a ferroelectric is calculated unpolarised. The superlattice's free planes can polarise. In five junctions with a titanate, barring their moves in the plane changed the r²SCAN line-up by up to 0.05 eV. Relaxed in the DFT code's r²SCAN, eleven alloys' lattice constants lay from 0.1% below to 0.8% above the interpolated ones, so an alloy's strains can be out by that much. Two B cations in equal amounts are in rock-salt order, whose gap may be far from a random alloy's. The layers share an AO plane at one interface and a BO₂ plane at the other, and the barriers are the mean of the two. Those planes leave no charge even where the cations' valences differ, so any electron gas is left out.", "definitions": "The barrier for electrons is the second layer's conduction edge less the first's, and that for holes is the first's valence edge less the second's. Of the four methods, the last is the result, and the only one that the check against measurements speaks of. The substrate only sets the lattice in the plane. Strain is positive under tension, against a lattice that in an alloy is interpolated linearly between calculated ones.", "barriers_from_the_first_layer_into_the_second_eV": {"r²SCAN": {"electrons": -1.575, "holes": -0.309}, "HSE06": {"electrons": -2.015, "holes": -0.59}, "dielectric-dependent hybrid": {"electrons": -2.118, "holes": -0.804}, "that hybrid with spin–orbit coupling": {"electrons": -2.404, "holes": -0.788}}, "calculated_alignment": "straddling (type I)", "layers": [{"material": "LaScO₃", "is_an_ordered_model_of_an_alloy": false, "strains_along_the_cell_vectors_in_the_plane_percent": [-1.41, -1.41], "principal_strains_in_the_plane_percent": [-1.41, -1.41], "strain_along_the_growth_percent": 1.09, "mean_bonds_A": {"Sc–O": 2.091}, "mean_B_O_B_angles_degrees": {"in the plane": 148.7, "across the plane": 149.5}, "electronic_permittivity_r2scan": 4.65, "share_of_exact_exchange": 0.215, "orbitals_of_the_edges_r2scan": {"valence": {"O 2p": 0.959, "La 5p": 0.011, "La 5d": 0.019, "La 4f": 0.006}, "conduction": {"O 2p": 0.025, "Sc 3d": 0.631, "La 5d": 0.106, "La 4f": 0.237}}, "gap_eV": {"r²SCAN": 4.476, "HSE06": 5.811, "dielectric-dependent hybrid": 6.198, "that hybrid with spin–orbit coupling": 6.197}, "structure_before_relaxing_A": {"symbols": ["O", "O", "O", "O", "O", "O", "O", "O", "O", "O", "O", "O", "Sc", "Sc", "Sc", "Sc", "La", "La", "La", "La"], "cell": [[5.652, 0.0, 0.0], [0.0, 5.652, 0.0], [0.0, 0.0, 8.176511]], "positions": [[1.2717, 1.5543, -0.20443], [4.0977, 1.2717, 0.20443], [1.5543, 4.3803, -0.20443], [4.3803, 4.0977, 0.20443], [0.282576, 0.0, 2.044128], [2.543424, 2.826, 2.044128], [1.2717, 1.5543, 4.292686], [4.0977, 1.2717, 3.883826], [1.5543, 4.3803, 4.292686], [4.3803, 4.0977, 3.883826], [-0.282576, 0.0, 6.132384], [3.108576, 2.826, 6.132384], [0.0, 0.0, 0.0], [2.826, 2.826, 0.0], [0.0, 0.0, 4.088256], [2.826, 2.826, 4.088256], [2.826, 0.0, 2.044128], [0.0, 2.826, 2.044128], [2.826, 0.0, 6.132384], [0.0, 2.826, 6.132384]]}, "structure_after_relaxing_A": {"symbols": ["O", "O", "O", "O", "O", "O", "O", "O", "O", "O", "O", "O", "Sc", "Sc", "Sc", "Sc", "La", "La", "La", "La"], "cell": [[5.652, 0.0, 0.0], [0.0, 5.652, 0.0], [0.0, 0.0, 8.195259]], "positions": [[1.158103, 1.67205, 7.769536], [3.984103, 1.15395, 0.425723], [1.667897, 4.49805, 7.769536], [4.493897, 3.97995, 0.425723], [0.537649, 0.154077, 2.048815], [2.288351, 2.980077, 2.048815], [1.158103, 1.67205, 4.523353], [3.984103, 1.15395, 3.671907], [1.667897, 4.49805, 4.523353], [4.493897, 3.97995, 3.671907], [5.114351, -0.154077, 6.146444], [3.363649, 2.671923, 6.146444], [-0.0, 0.0, -0.0], [2.826, 2.826, -0.0], [0.0, 0.0, 4.09763], [2.826, 2.826, 4.09763], [2.88535, -0.21777, 2.048815], [-0.05935, 2.60823, 2.048815], [2.76665, 0.21777, 6.146444], [0.05935, 3.04377, 6.146444]]}}, {"material": "PbHf₀.₇₅Ti₀.₂₅O₃", "is_an_ordered_model_of_an_alloy": true, "strains_along_the_cell_vectors_in_the_plane_percent": [-1.72, -1.72], "principal_strains_in_the_plane_percent": [-1.72, -1.72], "strain_along_the_growth_percent": 1.8, "mean_bonds_A": {"Hf–O": 2.074, "Ti–O": 1.978}, "mean_B_O_B_angles_degrees": {"in the plane": 160.5, "across the plane": 167.2}, "electronic_permittivity_r2scan": 6.2, "share_of_exact_exchange": 0.161, "orbitals_of_the_edges_r2scan": {"valence": {"O 2p": 0.754, "Pb 6s": 0.238}, "conduction": {"O 2p": 0.017, "Hf 5d": 0.194, "Ti 3d": 0.762, "Pb 6p": 0.024}}, "gap_eV": {"r²SCAN": 2.591, "HSE06": 3.207, "dielectric-dependent hybrid": 3.276, "that hybrid with spin–orbit coupling": 3.006}, "structure_before_relaxing_A": {"symbols": ["O", "O", "O", "O", "O", "O", "O", "O", "O", "O", "O", "O", "Hf", "Hf", "Hf", "Ti", "Pb", "Pb", "Pb", "Pb"], "cell": [[5.652, 0.0, 0.0], [0.0, 5.652, 0.0], [0.0, 0.0, 8.219188]], "positions": [[1.2717, 1.5543, -0.205458], [4.0977, 1.2717, 0.205458], [1.5543, 4.3803, -0.205458], [4.3803, 4.0977, 0.205458], [0.28263, 0.0, 2.054797], [2.54337, 2.826, 2.054797], [1.2717, 1.5543, 4.315052], [4.0977, 1.2717, 3.904136], [1.5543, 4.3803, 4.315052], [4.3803, 4.0977, 3.904136], [-0.28263, 0.0, 6.164391], [3.10863, 2.826, 6.164391], [0.0, 0.0, 0.0], [2.826, 2.826, 0.0], [0.0, 0.0, 4.109594], [2.826, 2.826, 4.109594], [2.826, 0.0, 2.054797], [0.0, 2.826, 2.054797], [2.826, 0.0, 6.164391], [0.0, 2.826, 6.164391]]}, "structure_after_relaxing_A": {"symbols": ["O", "O", "O", "O", "O", "O", "O", "O", "O", "O", "O", "O", "Hf", "Hf", "Hf", "Ti", "Pb", "Pb", "Pb", "Pb"], "cell": [[5.652, 0.0, 0.0], [0.0, 5.652, 0.0], [-0.045642, -0.015529, 8.280772]], "positions": [[1.028437, 1.737833, 8.288597], [3.911146, 1.08663, 0.18424], [1.695212, 4.54984, 8.096533], [4.577921, 3.898637, -0.007825], [0.14962, -0.17324, 2.073438], [2.652591, 2.986599, 2.116601], [1.546839, 1.33368, 4.127544], [4.27661, 1.551364, 3.952667], [1.329748, 4.085107, 4.328105], [4.059519, 4.302791, 4.153229], [5.456737, 0.157711, 6.207335], [2.953767, 2.649871, 6.164171], [0.0, -0.0, -0.0], [2.826, 2.826, -0.0], [-0.022821, -0.007765, 4.140386], [2.803179, 2.818235, 4.140386], [2.788734, -0.049965, 2.150097], [0.054405, 2.850809, 2.101397], [2.817624, 0.034436, 6.130675], [-0.100047, 2.785662, 6.179376]]}}], "superlattice": {"thicknesses_A": {"LaScO₃": 22.5, "PbHf₀.₇₅Ti₀.₂₅O₃": 26.9}, "atoms_held": [1, 3, 6, 8, 11, 14, 17, 20, 23, 26, 29, 31, 34, 36, 39, 42, 45, 48, 51, 53, 56, 59, 63, 66, 70, 73, 76, 79, 82, 85, 89, 92, 95, 98, 102, 105, 108, 111, 115, 118], "structure_before_relaxing_A": {"symbols": ["O", "O", "O", "O", "O", "O", "O", "O", "O", "O", "O", "O", "O", "O", "O", "O", "O", "O", "O", "O", "O", "O", "O", "O", "O", "O", "O", "O", "O", "O", "O", "O", "O", "Sc", "Sc", "Sc", "Sc", "Sc", "Sc", "Sc", "Sc", "Sc", "Sc", "Sc", "La", "La", "La", "La", "La", "La", "La", "La", "La", "La", "La", "O", "O", "O", "O", "O", "O", "O", "O", "O", "O", "O", "O", "O", "O", "O", "O", "O", "O", "O", "O", "O", "O", "O", "O", "O", "O", "O", "O", "O", "O", "O", "O", "O", "O", "O", "O", "O", "O", "O", "Hf", "Hf", "Hf", "Hf", "Hf", "Hf", "Hf", "Hf", "Hf", "Hf", "Ti", "Ti", "Ti", "Pb", "Pb", "Pb", "Pb", "Pb", "Pb", "Pb", "Pb", "Pb", "Pb", "Pb", "Pb", "Pb"], "cell": [[5.652, 0.0, 0.0], [0.0, 5.652, 0.0], [-0.148336, -0.050469, 49.449471]], "positions": [[1.009767, 1.621581, 49.023748], [1.158103, 1.67205, 7.769536], [1.158103, 1.67205, 15.964795], [3.984103, 1.15395, 8.620982], [3.984103, 1.15395, 16.816241], [1.51956, 4.447581, 49.023748], [1.667897, 4.49805, 7.769536], [1.667897, 4.49805, 15.964795], [4.493897, 3.97995, 8.620982], [4.493897, 3.97995, 16.816241], [0.537649, 0.154077, 2.048815], [0.537649, 0.154077, 10.244074], [0.537649, 0.154077, 18.439333], [2.288351, 2.980077, 2.048815], [2.288351, 2.980077, 10.244074], [2.288351, 2.980077, 18.439333], [1.158103, 1.67205, 4.523353], [1.158103, 1.67205, 12.718612], [1.158103, 1.67205, 20.913871], [3.984103, 1.15395, 3.671907], [3.984103, 1.15395, 11.867166], [3.984103, 1.15395, 20.062425], [1.667897, 4.49805, 4.523353], [1.667897, 4.49805, 12.718612], [1.667897, 4.49805, 20.913871], [4.493897, 3.97995, 3.671907], [4.493897, 3.97995, 11.867166], [4.493897, 3.97995, 20.062425], [5.114351, 5.497923, 6.146444], [5.114351, 5.497923, 14.341703], [3.363649, 2.671923, 6.146444], [3.363649, 2.671923, 14.341703], [3.363649, 2.671923, 22.536962], [-0.0, -0.0, -0.0], [-0.0, -0.0, 8.195259], [-0.0, -0.0, 16.390518], [2.826, 2.826, 8.195259], [2.826, 2.826, 16.390518], [-0.0, -0.0, 4.09763], [-0.0, -0.0, 12.292889], [-0.0, -0.0, 20.488148], [2.826, 2.826, 4.09763], [2.826, 2.826, 12.292889], [2.826, 2.826, 20.488148], [2.88535, 5.43423, 2.048815], [2.88535, 5.43423, 10.244074], [2.88535, 5.43423, 18.439333], [5.59265, 2.60823, 2.048815], [5.59265, 2.60823, 10.244074], [5.59265, 2.60823, 18.439333], [2.76665, 0.21777, 6.146444], [2.76665, 0.21777, 14.341703], [0.05935, 3.04377, 6.146444], [0.05935, 3.04377, 14.341703], [0.05935, 3.04377, 22.536962], [1.062669, 1.74948, 24.61498], [1.017027, 1.733951, 32.895752], [0.971385, 1.718422, 41.176524], [3.899736, 1.082748, 24.791395], [3.854094, 1.067219, 33.072167], [3.808452, 1.05169, 41.352939], [3.911146, 1.08663, 0.18424], [1.729444, 4.561487, 24.422916], [1.683802, 4.545958, 32.703688], [1.63816, 4.530429, 40.98446], [4.566511, 3.894755, 24.59933], [4.520869, 3.879226, 32.880102], [4.475227, 3.863697, 41.160874], [4.429585, 3.848168, 49.441646], [0.13821, 5.474878, 26.680593], [0.092568, 5.459349, 34.961365], [0.046926, 5.44382, 43.242137], [2.641181, 2.982717, 26.723756], [2.595539, 2.967188, 35.004528], [2.549897, 2.951659, 43.2853], [1.535429, 1.329798, 28.734699], [1.489787, 1.314269, 37.015471], [1.444145, 1.29874, 45.296243], [4.2652, 1.547482, 28.559822], [4.219558, 1.531953, 36.840594], [4.173916, 1.516424, 45.121366], [1.318338, 4.081225, 28.93526], [1.272696, 4.065696, 37.216032], [1.227054, 4.050167, 45.496804], [4.048109, 4.298909, 28.760384], [4.002467, 4.28338, 37.041156], [3.956825, 4.267851, 45.321928], [5.490969, 0.169358, 22.533718], [5.445327, 0.153829, 30.81449], [5.399685, 0.1383, 39.095262], [5.354043, 0.122771, 47.376034], [2.942357, 2.645989, 30.771326], [2.896715, 2.63046, 39.052098], [2.851073, 2.614931, 47.33287], [-0.01141, -0.003882, 24.607155], [-0.057052, -0.019411, 32.887927], [-0.102694, -0.03494, 41.168699], [2.81459, 2.822118, 24.607155], [2.768948, 2.806589, 32.887927], [2.723306, 2.79106, 41.168699], [2.826, 2.826, -0.0], [-0.034231, -0.011647, 28.747541], [-0.079873, -0.027176, 37.028313], [-0.125515, -0.042705, 45.309085], [2.791769, 2.814353, 28.747541], [2.746127, 2.798824, 37.028313], [2.700485, 2.783295, 45.309085], [2.777324, 5.598153, 26.757252], [2.731682, 5.582624, 35.038024], [2.68604, 5.567095, 43.318796], [0.042995, 2.846927, 26.708552], [-0.002647, 2.831398, 34.989324], [-0.048289, 2.815869, 43.270096], [2.851856, 0.046083, 22.457058], [2.806214, 0.030554, 30.73783], [2.760572, 0.015025, 39.018602], [2.71493, -0.000504, 47.299374], [5.540543, 2.78178, 30.786531], [5.494901, 2.766251, 39.067303], [5.449259, 2.750722, 47.348075]]}, "structure_after_relaxing_A": {"symbols": ["O", "O", "O", "O", "O", "O", "O", "O", "O", "O", "O", "O", "O", "O", "O", "O", "O", "O", "O", "O", "O", "O", "O", "O", "O", "O", "O", "O", "O", "O", "O", "O", "O", "Sc", "Sc", "Sc", "Sc", "Sc", "Sc", "Sc", "Sc", "Sc", "Sc", "Sc", "La", "La", "La", "La", "La", "La", "La", "La", "La", "La", "La", "O", "O", "O", "O", "O", "O", "O", "O", "O", "O", "O", "O", "O", "O", "O", "O", "O", "O", "O", "O", "O", "O", "O", "O", "O", "O", "O", "O", "O", "O", "O", "O", "O", "O", "O", "O", "O", "O", "O", "Hf", "Hf", "Hf", "Hf", "Hf", "Hf", "Hf", "Hf", "Hf", "Hf", "Ti", "Ti", "Ti", "Pb", "Pb", "Pb", "Pb", "Pb", "Pb", "Pb", "Pb", "Pb", "Pb", "Pb", "Pb", "Pb"], "cell": [[5.652, 0.0, 0.0], [0.0, 5.652, 0.0], [-0.148336, -0.050469, 49.449471]], "positions": [[0.950863, 1.7238, 49.286475], [1.158103, 1.67205, 7.769536], [1.15049, 1.672696, 15.961456], [3.984103, 1.15395, 8.620982], [3.969049, 1.144349, 16.801954], [1.639019, 4.536171, 49.266749], [1.667897, 4.49805, 7.769536], [1.664511, 4.499407, 15.965173], [4.493897, 3.97995, 8.620982], [4.487431, 3.978651, 16.814208], [0.518227, 0.136837, 2.072554], [0.537649, 0.154077, 10.244074], [0.513433, 0.147109, 18.425224], [2.354839, 2.954454, 2.038906], [2.288351, 2.980077, 10.244074], [2.296443, 2.970183, 18.424977], [1.164121, 1.680952, 4.512052], [1.158103, 1.67205, 12.718612], [1.048286, 1.74619, 20.80043], [3.993956, 1.157681, 3.696716], [3.984103, 1.15395, 11.867166], [3.964374, 1.159853, 20.030152], [1.68446, 4.502571, 4.509996], [1.667897, 4.49805, 12.718612], [1.612004, 4.464608, 20.805247], [4.504218, 3.979003, 3.695754], [4.493897, 3.97995, 11.867166], [4.47198, 3.972942, 20.121912], [5.121052, 5.497272, 6.152879], [5.114351, 5.497923, 14.341703], [3.36593, 2.673107, 6.152173], [3.363649, 2.671923, 14.341703], [3.261902, 2.795307, 22.578451], [0.043352, -0.030501, 0.001359], [0.0, 0.0, 8.195259], [-0.011352, 0.001873, 16.383708], [2.826, 2.826, 8.195259], [2.823772, 2.821212, 16.384711], [0.002365, -0.001582, 4.105879], [0.0, 0.0, 12.292889], [-0.012313, 0.012029, 20.457487], [2.847679, 2.826897, 4.114302], [2.826, 2.826, 12.292889], [2.789891, 2.795004, 20.471311], [2.880978, 5.441782, 2.064793], [2.88535, 5.43423, 10.244074], [2.862398, 5.421634, 18.424397], [5.620594, 2.60091, 2.065637], [5.59265, 2.60823, 10.244074], [5.587751, 2.616721, 18.449017], [2.773512, 0.215696, 6.150115], [2.76665, 0.21777, 14.341703], [0.06442, 3.043137, 6.147416], [0.05935, 3.04377, 14.341703], [0.01787, 3.051029, 22.457734], [1.086464, 1.720192, 24.31986], [1.017027, 1.733951, 32.895752], [0.943105, 1.742015, 41.10336], [3.916151, 1.12679, 24.908629], [3.854094, 1.067219, 33.072167], [3.799149, 1.055539, 41.332336], [4.037622, 1.227747, 0.45812], [1.58527, 4.44355, 24.269869], [1.683802, 4.545958, 32.703688], [1.630308, 4.534481, 41.00288], [4.533011, 3.924077, 24.800986], [4.520869, 3.879226, 32.880102], [4.440094, 3.891298, 41.212215], [4.311606, 3.977306, 49.894554], [0.235559, 5.512695, 26.68286], [0.092568, 5.459349, 34.961365], [0.114319, 5.678828, 43.243036], [2.559847, 2.804801, 26.748764], [2.595539, 2.967188, 35.004528], [2.46592, 2.902016, 43.276676], [1.492843, 1.365188, 28.849273], [1.489787, 1.314269, 37.015471], [1.228162, 1.542014, 45.433194], [4.175497, 1.400855, 28.534303], [4.219558, 1.531953, 36.840594], [4.017478, 1.411351, 45.110708], [1.418689, 4.133417, 28.954899], [1.272696, 4.065696, 37.216032], [1.39885, 4.274428, 45.480543], [4.201019, 4.135202, 28.655943], [4.002467, 4.28338, 37.041156], [4.074274, 4.162175, 45.155105], [5.249666, -0.115785, 22.565225], [5.410304, 0.061994, 30.815032], [5.399685, 0.1383, 39.095262], [5.278792, 0.127686, 47.363928], [3.006878, 2.639708, 30.783657], [2.896715, 2.63046, 39.052098], [2.923584, 2.851417, 47.321268], [-0.042099, 0.046035, 24.599242], [-0.057052, -0.019411, 32.887927], [-0.108522, -0.041875, 41.172386], [2.820766, 2.852605, 24.610335], [2.768948, 2.806589, 32.887927], [2.713207, 2.771934, 41.158611], [2.832421, 2.797531, -0.045813], [-0.014323, 0.011038, 28.746097], [-0.079873, -0.027176, 37.028313], [-0.146131, -0.086084, 45.329442], [2.758753, 2.851822, 28.724843], [2.746127, 2.798824, 37.028313], [2.730856, 2.737236, 45.288106], [2.82529, 5.799489, 26.824421], [2.731682, 5.582624, 35.038024], [2.666972, 5.45527, 43.294354], [-0.048154, 2.939593, 26.739839], [-0.002647, 2.831398, 34.989324], [-0.035846, 2.654878, 43.272975], [2.769103, 0.095096, 22.423338], [2.822931, 0.105113, 30.762463], [2.760572, 0.015025, 39.018602], [2.66044, -0.243146, 47.290246], [5.508899, 2.853431, 30.800086], [5.494901, 2.766251, 39.067303], [5.576186, 2.586261, 47.314852]]}}, "run_times": ["r²SCAN relaxation of a strained layer in the DFT code, 4 runs (20 atoms): 39 to 160 s each on 16 vCPUs (AMD EPYC, Intel Xeon).", "r²SCAN bands and permittivity of a strained layer in the DFT code, 2 runs (20 atoms): 100 to 136 s each on 16 vCPUs (AMD EPYC, Intel Xeon).", "r²SCAN, HSE06, dielectric-dependent hybrid and spin–orbit levels of a strained layer in the DFT code, 2 runs (20 atoms): 157 to 209 s each on 16 vCPUs (AMD EPYC).", "r²SCAN relaxation of the superlattice (120 atoms): 679 s on 16 vCPUs (Intel Xeon)."]}